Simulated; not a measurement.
{"property": "hyperfine couplings of a paramagnetic defect, as ESR and ENDOR would see them", "host": "hexagonal La₂O₃", "formula": "La2O3", "defect": "Ge on a site of La next to Y on a site of La", "symbol": "Ge_La–Y_La", "charge": 0, "spin_S": "1/2", "method": "Every coupling is calculated by DFT, and not measured, in the plane-wave PAW program VASP 6.6.1 (a patched build), with the tensors as in Szász, Hornos, Marsman and Gali (Phys. Rev. B 88, 075202). Each is under its method's name: the screened hybrid HSE06; DD-PBE0, an unscreened hybrid with a share of 1/ε∞ = 0.225 of exact exchange (with ε∞ from r²SCAN in our DFT code); the meta-GGA r²SCAN; or the GGA PBEsol. With less exact exchange a trapped carrier tends to spread further. The cell has 120 sites, on r²SCAN's lattice from our DFT code, with the Γ point alone, a cutoff of 400 eV and the PAW files Ge_d_GW, La_GW, O and Y_sv. The starting structure and the spin came from an earlier search over sites, shapes and spins, in r²SCAN and HSE06 in our DFT code. HSE06 relaxed it at that spin, aiming at forces under 0.05 eV/Å. Each method was then made self-consistent at that one structure and spin, from HSE06's orbitals. The contact term includes VASP's perturbative term for the core's polarisation at O, which VASP finds with a GGA's potential in every method. It leaves out the frozen core's polarisation at Ge, La and Y. No quadrupole coupling is given for La, as the field gradient there depends too much on the PAW file or on spin–orbit coupling. The calculation is scalar-relativistic, with no spin–orbit coupling, and so has no g shift and no orbital term. It has no vibrations either. Nuclear spins, moments and abundances are from EasySpin's table, after Stone (IAEA INDC(NDS)-0658 and 0650).", "lab_check": "For nuclei other than transition-metal guests' own, the method passed its check against 73 measured couplings of 45 centres: HSE06's median error in a coupling's size was 7%, with 65 within 30%. DD-PBE0's was 7%, r²SCAN's 10% and PBEsol's 19%. HSE06's median error in 16 measured quadrupole couplings' sizes was 8%, and 58 of 71 centres had the point group of their source's model. Signs weren't checked, and many of the measured values were read from abstracts or from others' tables. Another 8 measured centres have no finished calculation.", "known_error": "In tests in HSE06 on a few centres, the largest coupling of the atom with the most spin changed by up to 7% in a cell twice as large (5 centres, in SiC, AlN, Si₃N₄ and HfO₂), by up to 3% with a higher cutoff and finer grids (9 centres), and by under 1% when relaxed further (10). In the first two of those tests, weaker couplings changed by up to 11% and 6%. All of those were at the Γ point. For five more centres in smaller cells of InGaZnO₄, In₂O₃ and ZnO, three of them at a mean-value point, the higher cutoff and finer grids changed none by over 4%. In narrower gaps the spin reaches further, and the errors are larger: for Se⁺ in Si, in PBEsol, 512 sites on a mesh changed the nearest Si's coupling by about 20%, and a weaker one by over a factor of two. Each PAW file was tested on a few small radicals or free ions, against all-electron X2C in PySCF in the same functional, with the coupling's operator by our own code. Each isotope below has VASP's error in a for the worst test with s-like spin, and for the worst with pure p or d spin, whose a comes from polarisation alone, where there was such a test. Those errors are percentages of the all-electron HSE06 value, and a positive one lies on the side away from zero. With p or d spin, much of r²SCAN's and PBEsol's difference from HSE06 in a is this error in the core's treatment, so b and the atoms' spins compare the functionals more fairly. The field gradients weren't tested in that way. Quadrupole couplings of B, Zn, Ga, Ge and In may be somewhat off. Searching 61 defects again, with three times the random moves, found a lower state at 7 of their 183 stable charges (4%).", "definitions": "Couplings are for H = S·A·I, with the state's whole spin S, and include the sign of the isotope's magnetic moment. The isotropic part a is the contact term. The axial part b is half of the dipolar principal value of largest size, so an axial tensor has a + 2b along its axis and a − b across it. At g = 2, 28.0 MHz splits a line by 1 mT. Vzz is the electric field gradient's principal value of largest size, and η is |Vxx − Vyy|/|Vzz|. In the methods other than HSE06, b and Vzz are from the principal values whose axes lie nearest to HSE06's. An atom's spin is the net spin, in electrons, of all the space that is nearer to it than to any other atom, so a vacancy's is shared among its neighbours. The parts by angular momentum are those within its PAW sphere, which misses much of a diffuse orbital and can take in some of a neighbour's. Places are in Å from the defect's middle. They and the axes are in the Cartesian frame of the primitive cell below. A small v is a vacancy.", "notes": ["In the search this charge was never the lowest, at any Fermi level in the gap, so it would be seen only out of equilibrium, as after light or irradiation."], "structure_in_HSE06": {"in_words": "One Ge lies 0.58 Å from a 7-fold site of La, with 4 O at 1.88 to 1.93 Å. One Y lies on a 7-fold site of La, with 7 O at 2.24 to 2.55 Å. Those two atoms are 3.41 Å apart.", "atoms_as_element_x_y_z_spin": ["Ge 0.00 -1.12 -1.28 0.44", "Y 0.00 1.12 1.28 0.00", "O 0.00 -1.06 0.60 0.00", "O 0.00 0.79 -1.20 0.14", "O -1.66 -2.10 -1.19 0.14", "O 1.66 -2.10 -1.18 0.14", "O 1.84 2.18 0.56 0.00", "O -1.84 2.18 0.56 0.00", "O 0.00 3.18 2.73 0.00", "O 1.80 0.04 2.73 0.00", "O -1.80 0.04 2.73 0.00", "O 2.31 0.17 -3.43 0.01", "O -2.31 0.17 -3.43 0.01", "O 0.00 -3.78 -3.42 0.01", "La -1.95 -2.26 1.32 0.01", "La 1.95 -2.26 1.32 0.01", "La 1.92 2.25 4.28 0.00", "O 0.00 1.11 5.01 0.00", "La -1.92 2.25 4.28 0.00", "La 0.00 -1.12 4.31 0.00"]}, "spin_on_all_atoms_by_element": {"HSE06": {"Ge": 0.44, "La": 0.05, "O": 0.5, "Y": 0.0}, "DD-PBE0": {"Ge": 0.43, "La": 0.05, "O": 0.51, "Y": 0.0}, "r²SCAN": {"Ge": 0.43, "La": 0.06, "O": 0.51, "Y": 0.0}, "PBEsol": {"Ge": 0.39, "La": 0.08, "O": 0.52, "Y": 0.01}}, "isotopes": {"⁷³Ge": {"I": "9/2", "γ/2π_MHz/T": -1.49, "Q_barn": -0.19, "natural_abundance_percent": 7.73, "tests_on_radicals": {"with s-like spin": {"all_electron_a_in_HSE06_MHz": -209, "VASP's_error_percent": {"HSE06": -3, "r²SCAN": -4, "PBEsol": 0}}, "with pure p spin": {"all_electron_a_in_HSE06_MHz": -60.2, "VASP's_error_percent": {"HSE06": -12, "r²SCAN": -18, "PBEsol": 1}}, "VASP's_error_in_b_in_HSE06_percent": -1}}, "⁸⁹Y": {"I": "1/2", "γ/2π_MHz/T": -2.095, "natural_abundance_percent": 100.0, "tests_on_radicals": {"with pure d spin": "none", "with s-like spin": {"all_electron_a_in_HSE06_MHz": -782, "VASP's_error_percent": {"HSE06": 3, "r²SCAN": 4, "PBEsol": 3}}, "VASP's_error_in_b_in_HSE06_percent": 8}}, "¹⁷O": {"I": "5/2", "γ/2π_MHz/T": -5.774, "Q_barn": -0.0256, "natural_abundance_percent": 0.038, "tests_on_radicals": {"with s-like spin": {"all_electron_a_in_HSE06_MHz": -275, "VASP's_error_percent": {"HSE06": 3, "r²SCAN": 15, "PBEsol": 6}}, "with pure p spin": {"all_electron_a_in_HSE06_MHz": -58.8, "VASP's_error_percent": {"HSE06": 5, "r²SCAN": 69, "PBEsol": 19}}, "VASP's_error_in_b_in_HSE06_percent": 2}}, "¹³⁹La": {"I": "7/2", "γ/2π_MHz/T": 6.061, "Q_barn": 0.2, "natural_abundance_percent": 99.91, "tests_on_radicals": {"with pure d spin": "none", "with s-like spin": {"all_electron_a_in_HSE06_MHz": 2920, "VASP's_error_percent": {"HSE06": -8, "r²SCAN": -11, "PBEsol": -17}}, "VASP's_error_in_b_in_HSE06_percent": -2}}}, "about_the_shells": "No symmetry was imposed on the runs. The approximate point group has those of the crystal's operations that keep the nearby atoms within 0.07 Å (0.2 Å in a flexible network, if its bonds match), and the main spins and their couplings within 15%, in HSE06 or on a mesh if one was run. Spins and tensors are averaged over it, since the supercell and its k-point often have less symmetry than the defect. Where they split like nuclei by more than that, the group found is too low. A shell is the nuclei of one element that lie about as far from the defect's middle and whose principal values match within about 5% of the largest, by symmetry or by chance. Its values are their mean, and its place, neighbours and axis are those of one of them. Only the defect's own atoms, those with the most spin and the most strongly coupled are given, and none that lies nearly as close to the defect's image in the next cell. The values are for one frozen structure, whose spin can be gathered on fewer atoms than ESR finds. A real centre that hops or tunnels between like distortions shows their average, and one on another of the host's sites may differ.", "approximate_point_group": "Cs", "shells": [{"nucleus": "⁷³Ge", "count": 1, "role": "the defect's own and the one with the most spin in HSE06", "place_Å": "0.00 -1.12 -1.28", "neighbours": "4 O at 1.88 to 1.93 Å", "spin_on_each_atom": {"HSE06": 0.44, "DD-PBE0": 0.435, "r²SCAN": 0.431, "PBEsol": 0.394}, "spin_in_its_sphere_in_HSE06": {"s": 0.195, "p": 0.086, "d": 0.009}, "isotropic_a_MHz": {"HSE06": -706, "DD-PBE0": -703, "r²SCAN": -686, "PBEsol": -658}, "axial_b_MHz": {"HSE06": -12.8, "DD-PBE0": -12.6, "r²SCAN": -12.4, "PBEsol": -9.94}, "principal_values_in_HSE06_MHz": [-731, -693, -693], "axis_of_b_in_HSE06": "0.00 0.03 1.00", "quadrupole_coupling_eQVzz/h_MHz": {"HSE06": 25.3, "DD-PBE0": 24.6, "r²SCAN": 24.5, "PBEsol": 17.4}, "η_in_HSE06": 0.23}, {"nucleus": "⁸⁹Y", "count": 1, "role": "the defect's own", "place_Å": "0.00 1.12 1.28", "from_the_nearest_atom_with_the_most_spin_Å": 3.41, "neighbours": "7 O at 2.24 to 2.55 Å", "spin_on_each_atom": {"HSE06": 0.003, "DD-PBE0": 0.004, "r²SCAN": 0.004, "PBEsol": 0.005}, "spin_in_its_sphere_in_HSE06": {"d": 0.003}, "isotropic_a_MHz": {"HSE06": -2.12, "DD-PBE0": -2.2, "r²SCAN": -2.12, "PBEsol": -3.11}, "axial_b_MHz": {"HSE06": -0.1, "DD-PBE0": -0.11, "r²SCAN": -0.11, "PBEsol": -0.1}, "principal_values_in_HSE06_MHz": [-2.33, -2.06, -1.96], "axis_of_b_in_HSE06": "0.00 0.18 0.98"}, {"nucleus": "¹⁷O", "count": 1, "place_Å": "0.00 0.79 -1.20", "from_the_nearest_atom_with_the_most_spin_Å": 1.92, "neighbours": "1 Ge at 1.92 Å, 2 La at 2.47 Å and 1 Y at 2.51 Å", "spin_on_each_atom": {"HSE06": 0.14, "DD-PBE0": 0.141, "r²SCAN": 0.139, "PBEsol": 0.136}, "spin_in_its_sphere_in_HSE06": {"s": 0.012, "p": 0.105}, "isotropic_a_MHz": {"HSE06": -100, "DD-PBE0": -99.6, "r²SCAN": -103, "PBEsol": -89.5}, "core's_part_of_a_in_HSE06_MHz": 16.4, "axial_b_MHz": {"HSE06": -20.9, "DD-PBE0": -20.9, "r²SCAN": -20.7, "PBEsol": -18.9}, "principal_values_in_HSE06_MHz": [-142, -79.8, -79.3], "axis_of_b_in_HSE06": "0.00 0.91 0.41", "quadrupole_coupling_eQVzz/h_MHz": {"HSE06": -4.59, "DD-PBE0": -4.58, "r²SCAN": -4.53, "PBEsol": -4.43}, "η_in_HSE06": 0.01}, {"nucleus": "¹⁷O", "count": 2, "place_Å": "1.66 -2.10 -1.18", "from_the_nearest_atom_with_the_most_spin_Å": 1.93, "neighbours": "1 Ge at 1.93 Å and 3 La at 2.51 to 2.53 Å", "spin_on_each_atom": {"HSE06": 0.137, "DD-PBE0": 0.137, "r²SCAN": 0.136, "PBEsol": 0.134}, "spin_in_its_sphere_in_HSE06": {"s": 0.012, "p": 0.1}, "isotropic_a_MHz": {"HSE06": -102, "DD-PBE0": -101, "r²SCAN": -103, "PBEsol": -90.5}, "core's_part_of_a_in_HSE06_MHz": 15.5, "axial_b_MHz": {"HSE06": -19.8, "DD-PBE0": -19.9, "r²SCAN": -19.6, "PBEsol": -18.0}, "principal_values_in_HSE06_MHz": [-141, -81.9, -81.4], "axis_of_b_in_HSE06": "0.78 -0.46 0.42", "quadrupole_coupling_eQVzz/h_MHz": {"HSE06": -4.6, "DD-PBE0": -4.58, "r²SCAN": -4.54, "PBEsol": -4.44}, "η_in_HSE06": 0.09}, {"nucleus": "¹³⁹La", "count": 2, "place_Å": "1.95 -2.26 1.32", "from_the_nearest_atom_with_the_most_spin_Å": 3.45, "neighbours": "7 O at 2.34 to 2.70 Å", "spin_on_each_atom": {"HSE06": 0.005, "DD-PBE0": 0.005, "r²SCAN": 0.006, "PBEsol": 0.008}, "spin_in_its_sphere_in_HSE06": {"d": 0.002, "f": 0.001}, "isotropic_a_MHz": {"HSE06": 16.3, "DD-PBE0": 16.7, "r²SCAN": 17.0, "PBEsol": 21.8}, "axial_b_MHz": {"HSE06": 0.73, "DD-PBE0": 0.75, "r²SCAN": 0.77, "PBEsol": 0.85}, "principal_values_in_HSE06_MHz": [17.8, 15.8, 15.4], "axis_of_b_in_HSE06": "0.03 -0.04 1.00"}, {"nucleus": "¹³⁹La", "count": 2, "place_Å": "-1.90 -4.51 -1.85", "from_the_nearest_atom_with_the_most_spin_Å": 3.93, "neighbours": "7 O at 2.38 to 2.78 Å", "spin_on_each_atom": {"HSE06": 0.005, "DD-PBE0": 0.005, "r²SCAN": 0.005, "PBEsol": 0.008}, "spin_in_its_sphere_in_HSE06": {"d": 0.002, "f": 0.001}, "isotropic_a_MHz": {"HSE06": 8.42, "DD-PBE0": 8.64, "r²SCAN": 7.74, "PBEsol": 11.0}, "axial_b_MHz": {"HSE06": 1.12, "DD-PBE0": 1.15, "r²SCAN": 1.22, "PBEsol": 1.36}, "principal_values_in_HSE06_MHz": [10.7, 7.41, 7.19], "axis_of_b_in_HSE06": "-0.38 0.83 0.41"}, {"nucleus": "¹³⁹La", "count": 2, "place_Å": "-3.87 -1.09 -1.86", "from_the_nearest_atom_with_the_most_spin_Å": 3.91, "neighbours": "7 O at 2.38 to 2.72 Å", "spin_on_each_atom": {"HSE06": 0.004, "DD-PBE0": 0.004, "r²SCAN": 0.005, "PBEsol": 0.007}, "spin_in_its_sphere_in_HSE06": {"d": 0.002, "f": 0.001}, "isotropic_a_MHz": {"HSE06": 8.01, "DD-PBE0": 8.24, "r²SCAN": 7.41, "PBEsol": 10.7}, "axial_b_MHz": {"HSE06": 1.12, "DD-PBE0": 1.15, "r²SCAN": 1.23, "PBEsol": 1.37}, "principal_values_in_HSE06_MHz": [10.2, 6.98, 6.8], "axis_of_b_in_HSE06": "-0.54 0.73 -0.42"}, {"nucleus": "¹³⁹La", "count": 2, "place_Å": "-1.95 2.17 -1.86", "from_the_nearest_atom_with_the_most_spin_Å": 3.87, "neighbours": "7 O at 2.37 to 2.83 Å", "spin_on_each_atom": {"HSE06": 0.004, "DD-PBE0": 0.004, "r²SCAN": 0.005, "PBEsol": 0.007}, "spin_in_its_sphere_in_HSE06": {"d": 0.002, "f": 0.001}, "isotropic_a_MHz": {"HSE06": 7.69, "DD-PBE0": 7.92, "r²SCAN": 7.04, "PBEsol": 9.97}, "axial_b_MHz": {"HSE06": 1.14, "DD-PBE0": 1.17, "r²SCAN": 1.26, "PBEsol": 1.38}, "principal_values_in_HSE06_MHz": [9.97, 6.65, 6.46], "axis_of_b_in_HSE06": "0.92 -0.06 0.40"}], "agreement_between_methods": {"about": "Each is against HSE06. The overlap is 1 − Σ|s − s′|/Σ(|s| + |s′|) over all atoms, and is 1 where their spins are the same. The counts and the mean are over the shells above that have a principal value of 5 MHz or more in HSE06, and the mean is of the changes' sizes, in the principal value whose axis lies nearest to that of HSE06's largest. DD-PBE0 has nearly HSE06's share of exact exchange in this host, so their agreement is little test.", "DD-PBE0": {"overlap_of_the_atoms'_spins": 1.0, "shells_with_the_same_sign_of_a": "7 of 7", "same_strongest_shell": true, "mean_change_in_the_largest_principal_value_percent": 2}, "r²SCAN": {"overlap_of_the_atoms'_spins": 0.99, "shells_with_the_same_sign_of_a": "7 of 7", "same_strongest_shell": true, "mean_change_in_the_largest_principal_value_percent": 3}, "PBEsol": {"overlap_of_the_atoms'_spins": 0.95, "shells_with_the_same_sign_of_a": "7 of 7", "same_strongest_shell": true, "mean_change_in_the_largest_principal_value_percent": 21}}, "host_crystal": {"space_group": "P-3m1", "primitive_cell_Å": ["3.9352 0.0000 0.0000", "-1.9676 3.4080 0.0000", "0.0000 0.0000 6.1270"], "supercell_matrix": [[2, 4, 0], [2, -2, 0], [-1, -2, -2]], "nearest_image_Å": 13.6}, "run_times": ["a rough start in PBEsol or PBEsol+U, an HSE06 relaxation, and the couplings in HSE06 and then in the three other methods, in VASP (120 atoms): 15,612 s on 16 vCPUs (AMD EPYC)."]}